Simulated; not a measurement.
{"formula": "VO2", "space_group": "Pnma", "property": "electronic permittivity and Born charges", "method": {"name": "HSE06 perturbation theory, with the ions held, on the structure from r²SCAN+U (U = 1 eV on V), in its magnetic order", "program": "dft", "known_error": "In our tests of HSE06 on 15 magnetic insulators, beside four in which it gave no value or didn't finish, the electronic permittivity was typically 6% from the measured one, and no crystal's mean error was much over 10%, except in two compounds of Eu, whose values were 20 and 51% too high."}, "notes": ["The indices and the reflectance, at normal incidence, hold well below the gap and above the vibrations, and the polarisability is by Clausius and Mossotti's relation. A single permittivity is a mean over directions, and the single index and the reflectance follow from the mean electronic permittivity. The principal indices are listed lowest first, and the birefringence is their spread.", "Tensors have x along a and y in the plane of a and b, and a Born tensor is that of the atom at its site's listed position, with a row for each direction of the field. An element's sites are numbered in the structure's order.", "The structure's stability wasn't tested in HSE06.", "The remaining notes are on the crystal's structure and ground state.", "A real form can lie above another if it is made at high pressure or temperature. DFT can also misrank two forms, as r²SCAN puts rutile above anatase, and hcp Co above bcc.", "r²SCAN+U can choose the wrong magnetic order, or give one to a crystal that really has none.", "A U can give moments to a compound with one d electron that really has none, as it does the metal SrVO₃, and VO₂, whose ions really pair."], "caution": "Some of these results are doubtful; see the notes after them.", "structure": {"cell": {"a": 9.178, "b": 3.014, "c": 4.659}, "sites": [["V", "4c", 0.1357, 0.25, 0.0287], ["O", "4c", 0.2747, 0.25, 0.714], ["O", "4c", 0.4623, 0.25, 0.3032]], "relaxed_in": "r²SCAN+U (U = 1 eV on V)", "starting_structure": "a calculated one from the Alexandria database"}, "values": {"electronic_permittivity": 5.82, "refractive_index": 2.41, "principal_refractive_indices": [2.107, 2.458, 2.641], "birefringence": 0.534, "reflectance_below_the_gap": 0.171, "electronic_polarisability_Å3_per_formula_unit": 4.74, "electronic_permittivity_tensor": [[6.98, 0, 0], [0, 6.04, 0], [0, 0, 4.44]], "born_charges_e": [{"site": "V", "mean": 5.3, "tensor": [[6.76, 0, -0.84], [0, 5.56, 0], [-0.63, 0, 3.59]]}, {"site": "O1", "mean": -2.95, "tensor": [[-3.01, 0, 1.93], [0, -3.28, 0], [1.51, 0, -2.55]]}, {"site": "O2", "mean": -2.36, "tensor": [[-3.75, 0, -0.28], [0, -2.28, 0], [-0.13, 0, -1.04]]}]}, "measured": ["Measured on VO2 (P21/c): electronic permittivity 9.7.", "Measured on VO2 (P21/c): refractive index 2.76 (at 3400 nm).", "Measured on VO2 (P21/c): refractive index 2.51 (at 630 nm).", "Measured on VO2 (P21/c): refractive index 2.59."], "ground_state": {"method": "r²SCAN+U", "program": "dft", "energy_above_hull_meV_per_atom": 55, "magnetic_order": "ferromagnetic"}, "notes_on_the_results": {"notes": ["Where the gap without exact exchange is narrow or closed, as it is here, HSE06's electronic permittivity can be far off.", "The remaining notes are on the crystal's structure and ground state.", "The crystal lies 55 meV per atom above another structure of this formula, one from our own calculations in space group P2_1/c.", "Another structure of this formula, a measured one (COD 3000344) in space group P2_1/c, lies 46 meV per atom below the crystal."]}, "run_times": {"this_property": ["HSE06 single point (12 atoms, 64 k-points, spin-polarised): 1.8 min on 16 vCPUs (Intel Xeon).", "HSE06 DFPT permittivity and Born charges with their ground state (12 atoms, 64 k-points, further k-points of its own for the field's response, spin-polarised): 3.0 min on 32 vCPUs (AMD EPYC).", "Together these used 2.1 vCPU-hours."]}}